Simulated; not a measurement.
{"formula": "Gd5Ru2", "space_group": "C2/c", "property": "Bader charges", "method": {"name": "r²SCAN, with Bader's analysis of the density", "program": "our DFT code", "known_error": "In our tests on over 100 crystals, our DFT code's and VASP's mean charges of an element differed by 0.01 e in the median, and by about 0.3 e at most, in perchlorates, where our DFT code's match a calculation with all the electrons."}, "notes": ["Sites are numbered by element in the order of the structure's list, and are given only where an element's atoms differ by 0.05 e or more.", "A Bader charge is not an oxidation state: in a salt it's usually smaller, and in an alloy it also counts how the atoms share the space.", "Our own script averages the atoms' charges, and gives any maximum of the density on a bond between two like atoms of a non-metal or metalloid to those atoms.", "Electrons between the atoms, as in an electride, count as an atom's unless the density has a maximum there.", "The remaining notes are on the crystal's structure and ground state.", "r²SCAN can give a metal moments that are too large, or that the real one lacks, and can choose the wrong order."], "caution": "The crystal's structure or ground state is in some doubt; see the notes after the results.", "structure": {"cell": {"a": 16.092, "b": 6.441, "c": 7.232, "beta": 96.32}, "sites": [["Gd", "4e", 0, 0.0716, 0.25], ["Gd", "8f", 0.0922, 0.3917, 0.9128], ["Gd", "8f", 0.216, 0.0732, 0.3194], ["Ru", "8f", 0.1121, 0.2159, 0.5785]], "relaxed_in": "r²SCAN", "starting_structure": "a calculated one from the Open Quantum Materials Database"}, "values": {"mean_charges_e": {"Gd": 0.97, "Ru": -2.42}, "charges_of_unlike_sites_e": {"Gd1": 1.11, "Gd2": 0.98, "Gd3": 0.89}, "mean_basin_volumes_Å3": {"Gd": 23.6, "Ru": 34.1}}, "ground_state": {"method": "r²SCAN", "program": "our DFT code", "energy_above_hull_meV_per_atom": 0, "magnetic_order": "ferromagnetic", "kind_of_order_is_decided_in_this_method": false}, "notes_on_the_results": {"notes": ["The remaining notes are on the crystal's structure and ground state.", "The magnetic order is undecided, since the lowest states are too close to rank with confidence."]}, "run_times": {"this_property": ["Our DFT code, r²SCAN single point with Bader charges (14 atoms, 240 k-points, spin-polarised): 1.9 min on 16 vCPUs (AMD EPYC)."]}}